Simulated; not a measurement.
{"formula": "Tl2In3I5", "space_group": "C2/m", "property": "relaxed structure and formation energy", "method": {"name": "r²SCAN+rVV10", "program": "our DFT code"}, "notes": ["A learned potential took the relaxation's first steps, and DFT finished it. No distortion of lower symmetry was looked for, except any that an order of spins or orbitals brings, so the crystal may be unstable against one.", "The values with spin–orbit coupling rest on a further run, with no atom moved. All the others leave it out. In our tests on six compounds, our DFT code and VASP differed by 0.01 eV per atom on average in the coupling's effect on the formation energy.", "The hull is built from a list of measured and predicted phases of these elements, in the same method. Most of those were relaxed by a learned potential and then loosely by DFT, which in a few left the potential's cell as it was.", "Without spin–orbit coupling, which lowers free atoms of Tl, Pb, Bi and Po, the cohesive energy is too high.", "A label such as In1 counts that element's sites, in the structure's order.", "The formation energy is relative to hcp Tl, fcc In and solid I₂.", "Our list of phases has no other structure of this formula, so none was compared.", "Without spin–orbit coupling, the gap in r²SCAN+rVV10 of a halide of Tl or Pb is typically about 10% too narrow.", "With spin–orbit coupling a gap in r²SCAN+rVV10 is usually too narrow, so it needn't be nearer the real one than the gap without."], "values": {"formation_energy_eV_per_atom": -0.557, "energy_above_hull_meV_per_atom": 46, "cohesive_energy_eV_per_atom": 2.55, "band_gap_eV": 1.52, "gap_is_direct": true, "least_direct_gap_eV": 1.52, "density_g_per_cm3": 5.58, "volume_Å3_per_atom": 41.29, "magnetic_order": "none", "formation_energy_with_spin_orbit_eV_per_atom": -0.514, "band_gap_with_spin_orbit_eV": 1.37, "least_direct_gap_with_spin_orbit_eV": 1.37, "dimensions_of_bonding": 3, "is_polar": false, "nearest_neighbours_Å": {"In–I": 3.44, "Tl–I": 3.47}, "neighbours": {"Tl": "6 I (4 at 3.47 and 2 at 3.48 Å) [TlI₆ octahedron]", "In1": "6 I (2 at 3.44 and 4 at 3.45 Å) [InI₆ octahedron]", "In2": "6 I (3 at 3.44 and 3 at 3.45 Å) [InI₆ octahedron]", "I1": "2 In at 3.44 Å and 4 Tl at 3.48 Å", "I2": "3 In (1 at 3.44 and 2 at 3.45 Å) and 3 Tl at 3.47 Å", "I3": "5 In (2 at 3.44 and 3 at 3.45 Å) and 1 Tl at 3.47 Å"}, "lowest_mixture_of_other_formulas": [{"formula": "InI", "space_group": "Cmcm", "share_of_atoms": 0.6, "formation_energy_eV_per_atom": -0.522, "structure_is_from": "the Materials Project"}, {"formula": "TlI", "space_group": "Cmcm", "share_of_atoms": 0.4, "formation_energy_eV_per_atom": -0.724, "structure_is_from": "the Materials Project"}], "energy_above_that_mixture_meV_per_atom": 46}, "structure": {"cell": {"a": 16.217, "b": 4.89, "c": 11.959, "beta": 119.46}, "sites": [["Tl", "4i", 0.3991, 0, 0.6014], ["In", "2a", 0, 0, 0], ["In", "4i", 0.1976, 0, 0.8], ["I", "2c", 0, 0, 0.5], ["I", "4i", 0.2011, 0, 0.2971], ["I", "4i", 0.3994, 0, 0.0976]], "relaxed_in": "r²SCAN+rVV10", "before_relaxation": {"source": "a calculated one from the Alexandria database", "space_group": "C2/m", "cell": {"a": 16.515, "b": 4.987, "c": 12.202, "beta": 119.47}, "sites": [["Tl", "4i", 0.3993, 0, 0.6014], ["In", "2a", 0, 0, 0], ["In", "4i", 0.1982, 0, 0.8002], ["I", "2c", 0, 0, 0.5], ["I", "4i", 0.2008, 0, 0.2969], ["I", "4i", 0.3992, 0, 0.0978]]}}, "notes_on_the_results": {"notes": ["Through its 6 I, Tl shares edges with 5 Tl and 7 In, and corners with 2 Tl (Tl–I–Tl 180°) and 4 In. Through its 6 I, In1 shares edges with 4 Tl and 8 In, and corners with 2 Tl and 4 In (In–I–In 179°). Through its 6 I, In2 shares edges with 5 Tl and 7 In, and corners with 3 Tl and 3 In (In–I–In 179 to 180°).", "The relaxed crystal is itself among the listed phases, one from Alexandria.", "No moments survive from a start with parallel spins.", "The band gap is direct, at the zone-boundary point k = (1, 0, −0.5). Here k is in the reciprocal axes of the conventional cell."], "on_the_method": {"known_error": "On compounds with a large volume per atom in our tests, it missed measured formation enthalpies by 0.06 eV per atom and volumes by 1.7% on average. Its competing phases and elements may have used any of our builds. Put on one zero, their energies agreed within 0.13 meV per atom in nine of ten, but about one magnetic run in fifty ended in another state."}}, "run_times": {"relaxation_and_ground_state": ["The learned potential PET-MAD, first guess at the structure, which DFT may not use (10 atoms): 13 s on 4 vCPUs (AMD EPYC).", "Our DFT code, r²SCAN+rVV10 single point, 2 runs (10 atoms, 24 k-points): 9 s and 38 s (spin-polarised) on 4 vCPUs (Intel Xeon).", "Our DFT code, r²SCAN+rVV10 relaxation, 2 runs (10 atoms): 9 s (24 k-points, 7 steps) and 10 s (108 k-points, 3 steps) on 16 vCPUs (AMD EPYC).", "Our DFT code, r²SCAN+rVV10 single point with band energies, 2 runs (10 atoms, 30 k-points): 7 s (bands at 28 k-points) and 9 s (bands at 63 k-points) on 16 vCPUs (AMD EPYC).", "Our DFT code, r²SCAN+rVV10+SOC single point with band energies, 2 runs (10 atoms, 24 k-points): 6 s (bands at 7 k-points) and 10 s (with a search for the band edges over many further k-points) on 16 vCPUs (AMD EPYC).", "Together these used 18 vCPU-minutes."]}}